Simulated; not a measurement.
{"formula": "Bi(SeO3)Cl", "space_group": "P2_12_12_1", "property": "orbital make-up of the electronic states", "method": {"name": "r²SCAN, with Löwdin's projections of the states", "program": "our DFT code", "known_error": "In our tests on 61 crystals, our DFT code and VASP agreed within 0.05 eV on a centre and 1 point on a share nine times in ten, but another choice of orbitals often changes a share by 10 to 60% of itself, and typically moves a centre by 0.1 eV, or by 0.3 for an early metal's d and 0.7 for a metal's p."}, "notes": ["Our DFT code projects the states on free atoms' orbitals, made orthogonal by Löwdin's method, and our own script averages over energy, so counts and shares are approximate.", "A shell's centre is the mean energy of the middle 80% of its filled states, over all its element's atoms, and its marks are the means around their 10% and 90% points. Its count includes its share of the bonds, so a formally empty shell has one too.", "What a shell has below the lowest energy that is counted, as in the 2s bands of N, O and F, is left out, so its count can be short.", "Energies are from the valence-band top, and states are counted down to −12 eV, or −17 for Bi 6s. A shell may have gaps between its marks, so its centre is a mean and needn't be a level. Weight in a distant band can pull a mark far out, and the centre too.", "The shares of the highest filled and the lowest empty state are means over any states that are degenerate with them. Those within 0.3 eV can differ, since a flatter band nearby can outweigh that state.", "The rest of the states lies in shells that aren't named, such as most elements' outer s, or in no orbital, as between the atoms.", "These states are calculated without spin–orbit coupling, which would split Bi 6p and Se 4p.", "The remaining notes are on the crystal's structure and ground state.", "With spin–orbit coupling a gap in r²SCAN is usually too narrow, so it needn't be nearer the real one than the gap without."], "values": {"filled_shells": {"Bi 6s": {"electrons_per_atom": 1.9, "centre_eV": -8.07, "lower_mark_eV": -11.1, "upper_mark_eV": -1.0}, "Bi 6p": {"electrons_per_atom": 1.3, "centre_eV": -3.43, "lower_mark_eV": -6.0, "upper_mark_eV": -1.4}, "Se 4p": {"electrons_per_atom": 2.1, "centre_eV": -4.56, "lower_mark_eV": -6.2, "upper_mark_eV": -1.1}, "Cl 3p": {"electrons_per_atom": 5.5, "centre_eV": -1.53, "lower_mark_eV": -3.1, "upper_mark_eV": -0.7}, "O 2p": {"electrons_per_atom": 4.9, "centre_eV": -2.52, "lower_mark_eV": -6.4, "upper_mark_eV": -0.5}}, "shares_within_0.3_eV_of_the_valence_band_top_percent": {"O 2p": 66, "Cl 3p": 11, "Bi 6s": 9, "Se 4p": 5, "Bi 6p": 2, "the rest": 7}, "shares_within_0.3_eV_of_the_conduction_band_bottom_percent": {"Bi 6p": 51, "Se 4p": 18, "Cl 3p": 9, "O 2p": 7, "Bi 6s": 1, "the rest": 14}, "shares_of_the_highest_filled_state_percent": {"O 2p": 61, "Cl 3p": 14, "Bi 6s": 9, "Se 4p": 6, "Bi 6p": 1, "the rest": 8}, "shares_of_the_lowest_empty_state_percent": {"Bi 6p": 51, "Se 4p": 17, "Cl 3p": 9, "O 2p": 8, "Bi 6s": 1, "the rest": 15}}, "structure": {"cell": {"a": 6.537, "b": 7.998, "c": 8.651}, "sites": [["Bi", "4a", 0.0347, 0.1947, 0.3274], ["Se", "4a", 0.1546, 0.0935, 0.9494], ["Cl", "4a", 0.2477, 0.5175, 0.8553], ["O", "4a", 0.1174, 0.8887, 0.3531], ["O", "4a", 0.1693, 0.8789, 0.9653], ["O", "4a", 0.2346, 0.1549, 0.1286]], "relaxed_in": "r²SCAN", "starting_structure": "a calculated one from the Materials Project"}, "ground_state": {"method": "r²SCAN", "program": "our DFT code", "energy_above_hull_meV_per_atom": 0, "magnetic_order": "none"}, "notes_on_the_results": {"notes": ["The remaining notes are on the crystal's structure and ground state.", "Without spin–orbit coupling, a wide gap in r²SCAN of an oxide of Bi is typically within about 10% of the measured edge of absorption."]}, "run_times": {"this_property": ["Our DFT code, r²SCAN single point with density of states (24 atoms, 48 k-points, 441-point k-mesh for the density of states): 66 s on 16 vCPUs (AMD EPYC)."]}}